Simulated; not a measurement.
{"formula": "Bi3Cu2Sb3O14", "space_group": "R-3m", "property": "magnetic ground state among collinear orders", "method": {"name": "r²SCAN", "program": "dft", "known_error": "On oxides and halides that come out as metals without a U in our tests, it told rightly whether a magnet has a net moment or is an antiferromagnet in 25 of 44, and gave moments to 32 of 38 that have no magnetic order. Its competing phases and elements may have used one too. Put on one zero, their energies agreed within 0.13 meV per atom in nine of ten, but about one magnetic run in fifty ended in another state."}, "notes": ["The moments are spins alone, and a site's is that within a sphere whose radius is about 0.4 of its atom's shortest bond.", "A label such as Cu1 counts that element's sites, in the structure's order.", "The values with spin–orbit coupling rest on a further run, with no atom moved and the spins started along c. All the others leave it out.", "r²SCAN binds monovalent Cu in oxides too weakly against divalent Cu and the metal, by about 0.1 eV for each Cu atom in our test against measurement. So it makes Cu₂O unstable against CuO and Cu, though the real one is stable.", "Without a U, r²SCAN can turn an insulating oxide or halide with moments into a metal.", "r²SCAN can give a metal moments that are too large, or that the real one lacks, and can choose the wrong order."], "caution": "Some of these results are doubtful; see the notes after them.", "values": {"magnetic_order": "ferromagnetic", "kind_of_order_is_decided_in_this_method": false, "net_moment_μB_per_formula_unit": 2.0, "magnetisation_T": 0.083, "site_moments_μB": {"Cu1": 0.59, "Cu2": 0.77, "O1": 0.05, "O3": [0.08, 0.04]}, "spin_polarisation_at_fermi_level_percent": -100, "whole_band_gap_of_the_insulating_spin_eV": 3.02, "with_spin_orbit": {"sizes_of_spin_moments_μB": {"Cu": {"from": 0.59, "to": 0.77}}, "net_spin_moment_μB_per_formula_unit": 1.99}, "without_it_on_the_same_k_points": {"sizes_of_spin_moments_μB": {"Cu": {"from": 0.59, "to": 0.77}}, "net_spin_moment_μB_per_formula_unit": 2.0}, "list_of_orders_from_another_structure_or_filling": [{"order": "parallel spins", "energy_meV_per_magnetic_atom": 0}, {"order": "spins opposed in none of the Cu1–Cu2 pairs at 5.18 Å and all at 5.20 Å", "energy_meV_per_magnetic_atom": 1.9}, {"order": "spins opposed in half of the Cu1–Cu2 pairs at 5.18 Å and all at 5.20 Å", "energy_meV_per_magnetic_atom": 6.1}, {"order": "spins opposed in half of the Cu1–Cu2 pairs at 5.18 Å and none at 5.20 Å", "energy_meV_per_magnetic_atom": 8.1}, {"order": "spins opposed in all of the Cu1–Cu2 pairs at 5.18 Å and all at 5.20 Å", "energy_meV_per_magnetic_atom": 9.5}]}, "structure": {"cell": {"a": 7.442, "c": 17.471}, "sites": [["Bi", "9d", 0.5, 0, 0.5], ["Cu", "3a", 0, 0, 0], ["Cu", "3b", 0, 0, 0.5], ["Sb", "9e", 0.5, 0, 0], ["O", "6c", 0, 0, 0.1079], ["O", "18h", 0.1313, 0.8687, 0.6881], ["O", "18h", 0.1424, 0.8576, 0.4436]], "relaxed_in": "r²SCAN", "starting_structure": "a calculated one from the Materials Project"}, "ground_state": {"method": "r²SCAN", "program": "dft", "energy_above_hull_meV_per_atom": 55}, "notes_on_the_results": {"notes": ["By their coarse meshes of k-points, the list's energies can be several meV off.", "The runs in the list of orders had another structure, spin state or filling of the orbitals than the ground state, so their energies don't measure the coupling of its spins.", "The polarisation is averaged over about 0.1 eV, and is negative since it favours the minority spin.", "The magnetic order is undecided, since the lowest states are too close to rank with confidence. One of them has opposed spins and no net moment, and the values are for another.", "This is the lowest state found from 16 collinear starts. The list's distances and energies, per Cu, are from rougher runs with fewer k-points, on one structure close to the final one. With the two compared states relaxed and with the full k-points, the best other state lies 1.4 meV per Cu higher. The list leaves out further states, from +15.9 up.", "Parallel spins gain 53 meV per Cu on leaving the crystal's symmetry, under which the electrons share a degenerate level's orbitals equally. That comes from filling some of those orbitals rather than others, together with the distortion, and mostly from the filling if the atoms hardly move.", "A distortion to a lower symmetry strains the crystal by up to 1.3% and shifts atoms by up to 0.09 Å, which is averaged out in the structure that is given. Before that averaging, Cu2 has 6 O (2 at 1.98 and 4 at 2.14 Å); Cu1 has 8 O (2 at 1.89, 2 at 2.54 and 4 at 2.68 Å).", "The ground state's Fermi level lies about 0.3 eV above a gap of about 0.4 eV, with 1 electron between them for every 22 atoms, and about 1.0 eV below a gap of about 1.4 eV, with 2 holes between them for every 22 atoms. It is a half-metal, with its gap in the majority spin."]}}